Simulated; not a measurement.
{"title": "Selective deposition: MoO₂Cl₂ [dichlorodioxomolybdenum] on a layer of the inhibitor pyridine on bare Pt(111)", "layer": {"each_molecule_binds_by": "pyridine → C₅H₄N* + ½ H₂", "molecules_in_the_full_cell": 7, "molecules_per_nm2": 4.2, "note": "The layer is taken as given here, whether or not it would form and last at a process's temperature."}, "notation": "A star marks what is bound to the surface, and an inhibitor's group is written as its formula in square brackets.", "series": [{"series": "Selective deposition: MoO₂Cl₂ [dichlorodioxomolybdenum] on a layer of pyridine on each surface", "what_changes": "the surface"}, {"series": "Selective deposition: each precursor on a layer of pyridine on bare Pt(111)", "what_changes": "the precursor"}, {"series": "Selective deposition: MoO₂Cl₂ [dichlorodioxomolybdenum] on a layer of each inhibitor on bare Pt(111)", "what_changes": "the inhibitor"}], "method": {"slab": "The slab was cut from the bulk crystal, with 4 atomic layers. The lowest 2 are held at the bulk's places. Its pattern was then repeated in a wider cell. Learned potentials proposed the layer's packing. For this record DFT relaxed all but the 50 held atoms of the slab's 170 (Pt₁₀₀C₃₅H₂₈N₇), in a periodic cell of 13.88 by 13.88 Å at 120° (1.67 nm²) that is 27.5 Å high. Those atoms and that height are the full layer's.", "dft": "Plane-wave PAW DFT, with a cutoff of 570 eV (around which the plane waves fade out), a 2×2 mesh of k-points shifted from Γ by 0.5 and 0.5 of a step, Gaussian smearing of 0.2 eV and a dipole correction. Each gas is one molecule in a box, at the same cutoff. Structures were converged on r²SCAN+rVV10's own forces, to 0.05 eV/Å, or at worst 0.1, unless a doubt says otherwise, by our optimiser, in which a learned potential only chooses the next point. Each energy is then a single point with a search for lower electronic states, magnetic ones included. The values in optB88-vdW and rev-vdW-DF2 are such single points on r²SCAN+rVV10's structures, and not those methods' own minima or saddles.", "search": "The structures were proposed by the potential PET-MAD (PET-MAD-S 1.6, learned from r²SCAN without spin), with D3(BJ) added. For binding, the whole precursor was dropped on the layer from up to 32 starts, and the lowest were briefly annealed with the layer. A reaction's own start counts as bound too, unless the potential's way in to it has a hump that would hinder it. A lower start behind such a hump is noted, or listed as a reaction if it binds by over 1.8 eV. Each search's energies count from the lowest, in DFT, of a few forms of the layer alone, among them any lower one that it had itself made. These reactions were searched, unless a note says otherwise: the sort that is fastest on the clean face and up to two others, at the roomiest places that the layer leaves, and the likeliest of a few sorts of attack on the inhibitor. For each, the precursor was lowered into the layer from up to 32 starts, held with its bonds half made, and annealed. The lowest structures were climbed to saddles, or scanned along those bonds. Where the top was low, the precursor was also drawn back out by stages, to look for a higher point on its way in. DFT then converged the best path's top and its products, but didn't follow the path between them. A saddle has a negative curvature in DFT along the reacting bonds, and may have soft unstable motions besides. Where none was reached, the top is a structure that springs held, without the springs' energy, which can lie above or below the true saddle. Where the way in has a top too, the values are for the one whose free energy at 500 K is estimated to be higher, and each rate takes whichever is higher by its own method and temperature. A second learned potential also annealed some of the best structures, and its structure is used where DFT found that clearly lower. A lower pose or path, or another reaction altogether, may exist.", "warnings": "The optimiser's points go through the program's interface for dynamics, which can warn of a trajectory's energy whenever the search jumps to an unrelated structure. A real change of electronic state at a given structure shows against its single point, and is then listed as a doubt.", "states": "All of these are r²SCAN+rVV10's, unless a key names another method. An atom's number is its place in the cell, and a bonded neighbour is any atom within about 1.3 times the sum of the covalent radii, which at a saddle can be a mere contact. Energies count from the surface before the step, with any arriving gas far away. Atoms' moments are Hirshfeld's. The dipole is the whole cell's, and is positive where its positive end is on top. The room above a site is the mean distance to the inhibitors' nearest heavy atom from points 1.5, 3 and 4.5 Å above it, each counted up to 6 Å. Positions are those of the precursor and the atoms that hold it, with the vacuum along +z.", "rates": "Rates are by transition-state theory, from each named method's energies on r²SCAN+rVV10's structures, with a value for each temperature. The spread is the range of the methods' logarithms. rev-vdW-DF2 and optB88-vdW are close kin, so their agreement shows little. Gases are ideal, with their translation, rigid rotation, symmetry number and spin. Vibrations from the clean face are r²SCAN+rVV10's harmonic ones for the same sort of state without the inhibitor, so they leave out any entropy that crowding takes. Estimated vibrations come from a rule of ours, which turns a gas's rigid motions into soft vibrations and is fitted to calculated ones, so their prefactors are only typical ones. On 919 calculated states, most of them outside that fit, it misses the free energy's thermal part by 12% on average (about 13-fold in a rate at 280 °C), and by far more with bulky ligands, so it's shifted to match a like calculated state where there is one. Every site is taken to cover 0.2 nm², to match the calculated one, to ignore its neighbours and to trap each molecule that strikes it while it's empty. Desorption follows from that by detailed balance. “At once” marks a constant over kT/h, about 10¹³ s⁻¹, where this theory fails and no spread is given. A reaction's rate is how fast an unreacted site is converted for good, if that were its only reaction. A product can fall back until its by-product leaves, or until a further step uses it up, which is assumed to take a second. Only the time that a site spends unreacted is counted, so a rate can exceed that step's. The rate includes the wait for a molecule, so it can't exceed the collisions, and methods that all reach that limit may still differ on the barrier. Tunnelling, other conformers and a weakly bound molecule's free gliding are left out, so the spread isn't the whole error. These are single steps on an ideal face, and not rates of growth."}, "known_errors": ["This method's transition states missed our check against measurements: r²SCAN+rVV10 put 18 of 19, mostly of small molecules on silicon and metals, lower against the gas than experiments do, and was off by 0.38 eV on average (76% of their mean size, or 3.7 decades in a rate at 250 °C), and rev-vdW-DF2 by 0.30 eV (59%). A second check judged r²SCAN+rVV10's mean errors by pass marks that we fixed beforehand. Its measurements are mostly of small molecules, and its desorptions mostly of weakly bound ones, near 200 K. The 55 free-energy barriers to desorption from metals were 22% off, mostly too high, which passes, but is no better than guessing one value for all (rev-vdW-DF2 was 30% off, mostly too low, and misses). Without Au and Ag r²SCAN+rVV10's error is 32%, which would miss. The 31 on bare oxides and graphite were 18% off, which passes (rev-vdW-DF2 was 29% off, and misses). The 20 prefactors of desorption were 1.5 decades off, mostly too high, which only just passes, but is no better than guessing one value for all. The 16 free-energy barriers to a first reaction on metals were 26% off, mostly too low, which misses (rev-vdW-DF2 was 26% off, mostly too low, and misses). The 14 free-energy barriers to a layer's decomposition on metals were 51% off, mostly too high, which misses, and is no better than guessing one value for all (rev-vdW-DF2 was 50% off, and misses). The worst was four times too high, in a perfect layer that left its fragments no free site, and 3 more layers gave no value. The 10 chances that a precursor reacts at a collision were 4.2 decades off, too high in 8, which misses, and is no better than guessing one value for all (rev-vdW-DF2 was 4.0 decades off, too high in 8, and misses). About half of those references are our estimates from the dose that saturates a face, whereas the calculation is for its best site. The 12 chances that H₂ or CH₄ reacts at a collision with a metal were 1.6 decades off, too high in 12, which passes (rev-vdW-DF2 was 1.0 decades off, too high in 10, and passes). The 43 full layers' densities were 27% off, which misses. On metals the outcome was right for 42 of 43 molecules that react on heating, and 18 of 27 that leave whole, which misses. Another 5 of its slowest cases hadn't ended. No rate was checked for a precursor of Mo, Ru or Hf, on a native oxide, or for any precursor on a layer.", "The layer is one packing in a small periodic cell, on an ideal slab, and a missing molecule repeats in every cell. A real layer has a range of gaps, and boundaries and dirt, and can spread aside to make room. A co-reactant can also change it, as by hydrolysing a silane's remaining ligands. So these numbers don't say whether a real film grows. No barrier in a layer has been checked against a measurement.", "Forty cases on layers were searched again, from another seed and with twice the effort. In r²SCAN+rVV10, 76 bound states moved by 0.06 eV on average (5% of the binding), and three were lower by 0.2 to 0.9 eV. 126 reactions' tops moved by 0.15 eV (13% of their mean distance from the gas's level): 12 were lower by 0.2 to 1.3 eV, and 14 higher by 0.2 to 1.0. So the fastest rate at 250 °C moved over a hundredfold on 17 of 75 faces. Both searches share their potentials and their rules for sites, and can miss the same path.", "Outside the rates, energies are electronic ones, extrapolated to no smearing, with no zero-point, thermal or entropy terms and no spin–orbit coupling. They hold for this slab and coverage, and the slab's size wasn't varied for this case.", "These are calculated steps on ideal slabs, and no forecast of whether or where a film grows, even where the methods agree. A rule that we built on such steps called 22 of 50 published cases of selective deposition rightly (44%), where always saying “no selectivity” gets 25."], "on_the_full_layer": {"the_layer_alone": {"room_above_the_roomiest_site_Å": 2.8, "work_function_eV": 2.72, "dipole_e_Å": 2.88}, "binding": {"doubts": ["Some of these results are doubtful; see the notes after them."], "value": {"quantity": "adsorption energy of the whole precursor, which is negative where it binds", "eV": {"r²SCAN+rVV10": -0.97, "optB88-vdW": -1.05, "rev-vdW-DF2": -0.83}, "agreement": "The slab's 3 methods with dispersion agree on the sign, and span 0.22 eV, or 23% of r²SCAN+rVV10's value."}, "held_by": "the charge that it has traded with the surface, with no bond or hydrogen bond, going by distances", "shortest_distances_Å": {"its O to an inhibitor's H": 2.26}, "height_of_its_Mo_above_the_undisturbed_layer's_highest_heavy_atom_Å": 2.0, "bader_charge_of_the_bound_molecule_e": -0.62, "notes_on_the_results": {"doubts": ["The bound precursor is partly or wholly an ion, with no bond to the face or the layer. Such ions repel, so this binding holds only for about one to a cell, and doesn't show that they would fill the sites. No hybrid checked that transfer of charge, which semilocal functionals tend to overstate."]}}, "reactions": [{"sort": "scission of its Mo–Cl bond", "equation": "MoO₂Cl₂ → MoO₂Cl* + Cl*"}, {"sort": "an attack at the N that anchors the inhibitor, with a ligand going to the face's Pt", "equation": "[C₅H₄N]* + MoO₂Cl₂ → Cl* + [C₅H₄N]MoO₂Cl*", "outcome": "DFT converged a saddle. On the way in between the inhibitors, the potential found no hump that lay above both its own top of the reaction and a level 1.1 eV under the gas.", "doubts": ["Some of these results are doubtful; see the notes after them."], "values": [{"quantity": "energy of the saddle, from the layer and the gas apart", "eV": {"r²SCAN+rVV10": 0.71, "optB88-vdW": 0.92, "rev-vdW-DF2": 1.11}, "agreement": "The slab's 3 methods with dispersion agree on the sign, and span 0.40 eV, or 56% of r²SCAN+rVV10's value."}, {"quantity": "barrier, from the bound precursor to the saddle", "eV": {"r²SCAN+rVV10": 1.68, "optB88-vdW": 1.97, "rev-vdW-DF2": 1.94}, "agreement": "The slab's 3 methods with dispersion span 0.29 eV, or 17% of r²SCAN+rVV10's value."}, {"quantity": "reaction energy with all the products on the surface, from the layer and the gas apart", "eV": {"r²SCAN+rVV10": 0.33, "optB88-vdW": 0.42, "rev-vdW-DF2": 0.66}, "agreement": "The slab's 3 methods with dispersion agree on the sign, and span 0.33 eV, or 100% of r²SCAN+rVV10's value."}], "states": [{"state": "the reaction's top", "energy_eV": 0.71, "lengths_Å": {"Mo171–N134": 2.59, "Mo171–Cl174": 2.53, "Cl174–Pt83": 2.43}, "height_of_its_Mo_above_the_undisturbed_layer's_highest_heavy_atom_Å": -0.7, "bonded_neighbours_Å": {"Pt83": "Cl174 2.43, 9 Pt at 2.69 to 2.87", "N134": "C135 1.37, C133 1.38, Pt79 2.16, Mo171 2.59", "Mo171": "O173 1.70, O172 1.71, C135 2.35, Cl175 2.45, Cl174 2.53, N134 2.59", "Cl174": "Pt83 2.43, Mo171 2.53"}, "bader_charges_e": {"Pt83": 0.1, "N134": -1.21, "Mo171": 2.23, "Cl174": -0.52}, "moments_muB": {"cell": 1.03, "Pt83": 0.01, "N134": 0.01, "Mo171": 0.53, "Cl174": 0.03}, "work_function_eV": 3.68, "dipole_e_Å": 1.99}, {"state": "the products on the surface", "energy_eV": 0.33, "lengths_Å": {"Mo171–N134": 2.26, "Mo171–Cl174": 2.71, "Cl174–Pt83": 2.36}, "height_of_its_Mo_above_the_undisturbed_layer's_highest_heavy_atom_Å": -1.1, "bonded_neighbours_Å": {"Pt83": "Cl174 2.36, 9 Pt at 2.73 to 2.89", "N134": "C133 1.40, C135 1.40, Pt77 2.19, Mo171 2.26", "Mo171": "O172 1.71, O173 1.73, C135 2.23, N134 2.26, Cl175 2.46, Cl174 2.71", "Cl174": "Pt83 2.36, Mo171 2.71"}, "bader_charges_e": {"Pt83": 0.11, "N134": -1.19, "Mo171": 2.26, "Cl174": -0.48}, "work_function_eV": 3.64, "dipole_e_Å": 2.03}], "notes_on_the_results": {"doubts": ["Its saddle wasn't followed down to the reactants and the products."]}}], "rates": {"celsius": [250, 400, 550], "gas_pressure_Pa": 10, "log10_collisions_with_a_site_per_second": [4.2, 4.2, 4.1], "the_whole_molecule": {"vibrations": "estimated", "entropy_of_adsorption_J_per_mol_K_at_400_C_and_1_bar": -163, "desorption": {"log10_prefactor_per_second_at_400_C": 16.4, "arrhenius_activation_energy_eV_at_400_C": {"r²SCAN+rVV10": 0.83, "rev-vdW-DF2": 0.69, "optB88-vdW": 0.9}, "log10_rate_constant_per_second": {"r²SCAN+rVV10": [8.4, 10.2, 11.3], "rev-vdW-DF2": [9.8, 11.3, 12.2], "optB88-vdW": [7.7, 9.7, 10.9], "spread": [2.1, 1.6, 1.3]}}, "log10_share_of_sites_taken_if_it_did_not_react": {"r²SCAN+rVV10": [-4.2, -6.1, -7.2], "rev-vdW-DF2": [-5.6, -7.1, -8.1], "optB88-vdW": [-3.5, -5.5, -6.8], "spread": [2.1, 1.6, 1.3]}}, "reactions": [{"equation": "MoO₂Cl₂ → MoO₂Cl* + Cl*"}, {"equation": "[C₅H₄N]* + MoO₂Cl₂ → Cl* + [C₅H₄N]MoO₂Cl*, where the inhibitor's group is in square brackets", "note": "By r²SCAN+rVV10 at 250 °C its product mostly falls back, so its rate rests on the assumed further step, and would be higher if that is quicker.", "vibrations": "estimated", "over_its_transition_state_from_the_bound_molecule": {"log10_prefactor_per_second_at_400_C": 12.3, "log10_rate_constant_per_second": {"r²SCAN+rVV10": [-3.8, -0.3, 2.0], "rev-vdW-DF2": [-6.3, -2.2, 0.5], "optB88-vdW": [-6.6, -2.4, 0.3], "spread": [2.8, 2.1, 1.7]}}, "log10_rate_per_site_per_second_if_it_were_the_only_reaction": {"r²SCAN+rVV10": [-17.1, -16.2, -15.6], "rev-vdW-DF2": [-20.3, -18.7, -17.6], "optB88-vdW": [-18.0, -16.9, -16.2], "spread": [3.2, 2.5, 2.0]}}]}}, "on_the_layer_with_one_molecule_missing": {"the_layer_alone": {"room_above_the_roomiest_site_Å": 3.0, "work_function_eV": 2.88, "dipole_e_Å": 2.73}, "binding": {"value": {"quantity": "adsorption energy of the whole precursor, which is negative where it binds", "eV": {"r²SCAN+rVV10": -1.69, "optB88-vdW": -1.4, "rev-vdW-DF2": -1.2}, "agreement": "The slab's 3 methods with dispersion agree on the sign, and span 0.49 eV, or 29% of r²SCAN+rVV10's value."}, "held_by": "bonding of its Mo to the face's Pt and bonding of its O to the face's Pt", "shortest_distances_Å": {"its Mo to the face's Pt": 2.55, "its O to the face's Pt": 2.07}, "height_of_its_Mo_above_the_undisturbed_layer's_highest_heavy_atom_Å": -1.9, "bader_charge_of_the_bound_molecule_e": -0.7}, "reactions": [{"sort": "scission of its Mo–Cl bond", "equation": "MoO₂Cl₂ → MoO₂Cl* + Cl*", "outcome": "DFT converged a saddle, which in the learned potential leads from the whole precursor to the products. On the way in between the inhibitors, the potential found no hump that lay above both its own top of the reaction and a level 1.1 eV under the gas.", "values": [{"quantity": "energy of the saddle, from the layer and the gas apart", "eV": {"r²SCAN+rVV10": -1.64, "optB88-vdW": -1.34, "rev-vdW-DF2": -1.16}, "agreement": "The slab's 3 methods with dispersion agree on the sign, and span 0.48 eV, or 29% of r²SCAN+rVV10's value."}, {"quantity": "barrier, from the bound precursor to the saddle", "eV": {"r²SCAN+rVV10": 0.04, "optB88-vdW": 0.06, "rev-vdW-DF2": 0.05}, "agreement": "The slab's 3 methods with dispersion span 0.02 eV, about a value near zero."}, {"quantity": "that top less the same reaction's on the clean face, each from its own reactants apart, in its own cell and at its own best site, which needn't be the same one", "eV": {"r²SCAN+rVV10": -0.05, "optB88-vdW": -0.23, "rev-vdW-DF2": -0.07}, "agreement": "The slab's 3 methods with dispersion agree on the sign, and span 0.18 eV, about a value near zero."}, {"quantity": "reaction energy with all the products on the surface, from the layer and the gas apart", "eV": {"r²SCAN+rVV10": -1.85, "optB88-vdW": -1.37, "rev-vdW-DF2": -1.27}, "agreement": "The slab's 3 methods with dispersion agree on the sign, and span 0.58 eV, or 31% of r²SCAN+rVV10's value."}], "states": [{"state": "the reaction's top", "energy_eV": -1.64, "lengths_Å": {"Mo161–Cl165": 2.56, "Mo161–Pt94": 2.53, "Cl165–Pt90": 3.44}, "height_of_its_Mo_above_the_undisturbed_layer's_highest_heavy_atom_Å": -1.9, "bonded_neighbours_Å": {"Pt90": "9 Pt at 2.72 to 2.79", "Pt94": "Mo161 2.53, 9 Pt at 2.74 to 2.86", "Mo161": "O163 1.69, O162 1.78, Cl164 2.40, Cl165 2.56, Pt94 2.53, Pt97 3.10", "Cl165": "Mo161 2.56, Pt89 2.80"}, "bader_charges_e": {"Pt90": -0.04, "Pt94": -0.24, "Mo161": 2.23, "Cl165": -0.57}, "work_function_eV": 3.54, "dipole_e_Å": 2.12}, {"state": "the products on the surface", "energy_eV": -1.85, "lengths_Å": {"Mo161–Cl165": 4.4, "Mo161–Pt94": 2.54, "Cl165–Pt90": 2.43}, "height_of_its_Mo_above_the_undisturbed_layer's_highest_heavy_atom_Å": -2.1, "bonded_neighbours_Å": {"Pt90": "Cl165 2.43, 9 Pt at 2.68 to 2.91", "Pt94": "Mo161 2.54, 9 Pt at 2.73 to 2.88", "Mo161": "O163 1.70, O162 1.75, Cl164 2.33, Pt94 2.54, Pt77 2.77, Pt97 2.85", "Cl165": "Pt90 2.43, Pt89 2.55, Pt85 2.68"}, "bader_charges_e": {"Pt90": 0.07, "Pt94": -0.25, "Mo161": 2.17, "Cl165": -0.41}, "work_function_eV": 3.24, "dipole_e_Å": 2.4}], "positions_Å": {"the reaction's top": "Pt89 -4.09 4.02 12.84; Pt90 -2.77 6.41 12.76; Pt94 -1.34 4.05 12.89; Pt97 0.06 1.56 12.90; Mo161 -0.69 3.44 15.25; O162 -0.13 1.76 15.03; O163 0.67 4.41 15.50; Cl164 -1.11 3.12 17.59; Cl165 -3.09 4.29 15.45"}}], "not_searched": ["No further reaction was searched, since in the learned potential the precursor reacts freely with the face itself."], "rates": {"celsius": [250, 400, 550], "gas_pressure_Pa": 10, "log10_collisions_with_a_site_per_second": [4.2, 4.2, 4.1], "the_whole_molecule": {"vibrations": "estimated", "entropy_of_adsorption_J_per_mol_K_at_400_C_and_1_bar": -181, "desorption": {"log10_prefactor_per_second_at_400_C": 17.4, "arrhenius_activation_energy_eV_at_400_C": {"r²SCAN+rVV10": 1.61, "rev-vdW-DF2": 1.13, "optB88-vdW": 1.32}, "log10_rate_constant_per_second": {"r²SCAN+rVV10": [1.8, 5.3, 7.5], "rev-vdW-DF2": [6.5, 8.9, 10.5], "optB88-vdW": [4.6, 7.5, 9.3], "spread": [4.7, 3.6, 3.0]}}, "log10_share_of_sites_taken_if_it_did_not_react": {"r²SCAN+rVV10": [0.0, -1.2, -3.4], "rev-vdW-DF2": [-2.3, -4.8, -6.3], "optB88-vdW": [-0.5, -3.3, -5.2], "spread": [2.3, 3.6, 2.9]}}, "reactions": [{"equation": "MoO₂Cl₂ → MoO₂Cl* + Cl*", "note": "By r²SCAN+rVV10 at 250 °C its product mostly falls back, so its rate rests on the assumed further step, and would be higher if that is quicker, as when its parts move apart on the metal or one of them desorbs.", "vibrations": "from the clean face and estimated", "over_its_transition_state_from_the_bound_molecule": {"log10_prefactor_per_second_at_400_C": 13.2, "arrhenius_activation_energy_eV_at_400_C": {"r²SCAN+rVV10": 0.1, "rev-vdW-DF2": 0.1, "optB88-vdW": 0.12}, "log10_rate_constant_per_second": {"r²SCAN+rVV10": [12.3, 12.5, 12.6], "rev-vdW-DF2": [12.2, 12.4, 12.6], "optB88-vdW": [12.1, 12.3, 12.5], "spread": [0.2, 0.2, 0.1]}}, "log10_reverse_rate_constant_per_second": {"r²SCAN+rVV10": [10.8, 11.2, 11.5], "rev-vdW-DF2": [11.7, 11.9, 12.1], "optB88-vdW": [12.4, 12.5, 12.5], "spread": [1.6, 1.3, 1.0]}, "log10_rate_of_first_reaching_its_product_per_site_per_second": {"r²SCAN+rVV10": [4.2, 4.2, 4.1], "rev-vdW-DF2": [4.2, 4.2, 4.1], "optB88-vdW": [4.2, 4.2, 4.1], "spread": [0.0, 0.0, 0.0]}, "log10_rate_per_site_per_second": {"r²SCAN+rVV10": [1.5, 0.1, -2.3], "rev-vdW-DF2": [-1.7, -4.3, -5.8], "optB88-vdW": [-0.9, -3.5, -5.2], "spread": [3.2, 4.4, 3.5]}}]}}, "run_times": ["annealing of the layer with the learned potential PET-MAD and D3(BJ), 2 runs (160 to 170 atoms): 593 to 614 s each on 16 vCPUs (AMD EPYC).", "search for the precursor's poses on the layer with the learned potential PET-MAD and D3(BJ), 2 runs (165 to 175 atoms): 909 to 1,190 s each on 16 vCPUs (AMD EPYC).", "search for the precursor's reaction in the layer with the learned potential PET-MAD and D3(BJ), 3 runs (165 to 175 atoms): 2,764 to 5,920 s each on 16 vCPUs (AMD EPYC, Intel Xeon).", "r²SCAN+rVV10 relaxation of a molecule in the DFT code, with the learned potential PET-MAD choosing the steps (5 atoms): 22 s on 8 vCPUs (AMD EPYC).", "r²SCAN+rVV10 single point of a molecule in the DFT code, with a search for lower electronic states (5 atoms): 30 s on 8 vCPUs (AMD EPYC).", "r²SCAN+rVV10 relaxation, with the learned potential PET-MAD choosing the steps, 12 runs (160 to 175 atoms): 149 to 1,508 s each on 16 vCPUs (AMD EPYC, Intel Xeon).", "anneals by molecular dynamics, and relaxations with a learned potential, and not DFT, 8 runs (165 to 175 atoms): 49 to 254 s each on one shared H100.", "r²SCAN+rVV10 single point, with a search for lower electronic states, 8 runs (160 to 175 atoms): 2,186 to 7,703 s each on 16 vCPUs (AMD EPYC, Intel Xeon).", "r²SCAN+rVV10 relaxation, with the learned potential PET-MAD choosing the steps (175 atoms): 2,286 s on 32 vCPUs (Intel Xeon).", "r²SCAN+rVV10 single point, with a search for lower electronic states, 6 runs (175 atoms): 1,339 to 2,957 s each on 32 vCPUs (AMD EPYC, Intel Xeon).", "r²SCAN+rVV10 search for a saddle in the DFT code, with the learned potential PET-MAD choosing the steps, 5 runs (165 to 175 atoms): 688 to 3,076 s each on 16 vCPUs (AMD EPYC, Intel Xeon).", "a run of the DFT code that needed more memory, 3 runs (175 atoms): 3,801 to 4,950 s each on 16 vCPUs (Intel Xeon).", "r²SCAN+rVV10 held relaxation, with the learned potential PET-MAD choosing the steps (175 atoms): 455 s on 16 vCPUs (AMD EPYC).", "r²SCAN+rVV10 held relaxation, with the learned potential PET-MAD choosing the steps (175 atoms): 2,291 s on 32 vCPUs (Intel Xeon).", "r²SCAN+rVV10 search for a saddle in the DFT code, with the learned potential PET-MAD choosing the steps (175 atoms): 6,061 s on 32 vCPUs (Intel Xeon).", "rev-vdW-DF2 single point, with a search for lower electronic states, 8 runs (160 to 175 atoms): 944 to 3,511 s each on 16 vCPUs (AMD EPYC, Intel Xeon).", "optB88-vdW single point, with a search for lower electronic states, 8 runs (160 to 175 atoms): 985 to 2,506 s each on 16 vCPUs (AMD EPYC, Intel Xeon).", "rev-vdW-DF2 single point of a molecule in the DFT code, with a search for lower electronic states (5 atoms): 27 s on 8 vCPUs (AMD EPYC).", "optB88-vdW single point of a molecule in the DFT code, with a search for lower electronic states (5 atoms): 28 s on 8 vCPUs (AMD EPYC).", "rev-vdW-DF2 single point, with a search for lower electronic states, 3 runs (175 atoms): 611 to 1,265 s each on 32 vCPUs (AMD EPYC, Intel Xeon).", "optB88-vdW single point, with a search for lower electronic states, 3 runs (175 atoms): 513 to 1,075 s each on 32 vCPUs (AMD EPYC, Intel Xeon)."]}